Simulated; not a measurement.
{"formula": "NaNO2", "space_group": "Imm2", "property": "the elastic constants, and the bulk, shear and Young's moduli", "method": {"name": "small strains, starting from the crystal as relaxed in optB88-vdW", "program": "VASP 6.6.1", "run_in": "optB88-vdW", "as_run": ["VASP strained the relaxed crystal, in optB88-vdW."], "by_quantity": ["bulk modulus: optB88-vdW, Hill's mean"], "in_general": "The cell is strained slightly along each independent direction, its atoms are relaxed, and the elastic constants are read from the stresses, in the ground state's own method and magnetic order. The moduli are Hill's means for a dense polycrystal at 0 K. They say how a perfect crystal gives at first, and nothing of when it yields or breaks. Our DFT code, VASP or ABINIT gives the forces and stresses, and our own scripts fit the constants to them. Outside our DFT code they also relax the atoms, and they correct VASP's stress for its cutoff."}, "notes": ["VASP strained the relaxed crystal, in optB88-vdW."], "caution": "Some of these results are doubtful; see the notes after them.", "structure": {"cell": {"a": 3.491, "b": 5.425, "c": 5.526}, "sites": [["Na", "2a", 0, 0, 0], ["N", "2a", 0, 0, 0.4631], ["O", "4d", 0, 0.1965, 0.588]], "relaxed_in": "optB88-vdW", "starting_structure": "a measured one from the Crystallography Open Database"}, "values": {"bulk_modulus_in_GPa": 30, "shear_modulus_in_GPa": 12, "Young's_modulus_in_GPa": 32}, "notes_on_the_results": {"notes": ["Elastic constants in GPa (atoms relaxed under strains of about 1%, x along a and y in the plane of a and b): C₁₁ = 37.0, C₁₂ = 24.6, C₁₃ = 11.4, C₂₂ = 77.9, C₂₃ = 14.9, C₃₃ = 71.7, C₄₄ = 14.1, C₅₅ = 4.9, C₆₆ = 8.6.", "A polycrystal, by Hill's mean: bulk modulus 30.2 GPa, shear modulus 12.3 GPa, Young's modulus 32.4 GPa, Poisson's ratio 0.32. The crystal is so anisotropic that the mean is only a rough guide, since Reuss's and Voigt's bounds put the shear modulus between 10.0 and 14.6 GPa."]}, "run_times": {"this_calculation": ["The learned potential PET-OMat, finite-difference Hessian to precondition DFT's relaxation, 7 runs (4 atoms): 8 to 10 s each on 4 vCPUs (AMD EPYC), summing to 61 s.", "VASP, optB88-vdW relaxation in a fixed cell for the elastic constants, 7 runs (4 atoms, 384 k-points): from 33 s (2 steps) to 72 s (4 steps) on 16 vCPUs, summing to 6.4 min.", "Together these used 1.8 vCPU-hours."]}}